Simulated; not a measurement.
{"formula": "Y3Co3Ru", "space_group": "Cmcm", "property": "Mössbauer parameters", "of": {"nucleus": "99Ru"}, "method": {"name": "r²SCAN", "program": "dft", "known_error": "In our tests its isomer shifts missed 11 measured ones by 0.06 mm/s on average, of a range of 1.9."}, "notes": ["The parameters are for atoms at rest. Velocities are for the γ ray of 89.4 keV. The coupling is eQVzz, for the excited level's tabulated quadrupole moment Q of +231 mb (Stone, IAEA, INDC(NDS)-0833, 2021).", "The hyperfine field rests on the calculated magnetic order, leaves out its orbital and dipolar parts, which can be as large, and isn't given as a value. In our tests on two oxides, with parallel spins, it was 0.9 and 2.9 times the measured one.", "The isomer shift is against Ru metal, from the density at the nucleus by a straight line that is fitted to the measured shifts of 11 sites. Four of those are complex ions, which we calculated in salts of our own choice. We haven't compared this nucleus's calculated couplings with measured ones.", "The gradients are those of the magnetic state, whose order, uneven filling of the orbitals or slight distortion can give a site a gradient or an asymmetry that the structure's symmetry forbids.", "The remaining notes are on the crystal's structure and ground state.", "r²SCAN puts the magnetic metals Cr, Fe and Co too low in energy beside many of their compounds, so one that has been made can seem unstable, most of all where that element is among its competing phases.", "r²SCAN can give a metal moments that are too large, or that the real one lacks, and can choose the wrong order."], "caution": "The crystal's structure or ground state is in some doubt; see the notes after the results.", "structure": {"cell": {"a": 4.235, "b": 10.112, "c": 12.453}, "sites": [["Y", "4c", 0, 0.0227, 0.25], ["Y", "8f", 0, 0.2708, 0.6042], ["Co", "4c", 0, 0.3331, 0.25], ["Co", "8f", 0, 0.438, 0.0875], ["Ru", "4a", 0, 0, 0]], "relaxed_in": "r²SCAN", "starting_structure": "a calculated one from the Alexandria database"}, "values": {"sites": {"Ru": {"isomer_shift_mm_per_s": 0.08, "quadrupole_coupling_mm_per_s": -0.55, "Vzz_1e21_V_per_m2": -7.12, "asymmetry": 0.29, "Vzz_axis": "along a", "contact_hyperfine_field_T": null}}}, "ground_state": {"method": "r²SCAN", "program": "dft", "energy_above_hull_meV_per_atom": 63, "magnetic_order": "antiferromagnetic"}, "notes_on_the_results": {"notes": ["At Ru the calculation gives a contact hyperfine field of size 25.1 T.", "By Löwdin's projections, Ru's d orbitals hold 7.53 electrons, and dxy + dx²−y² − (dxz + dyz)/2 − dz² is +0.11, with z along the axis of Vzz. These counts move charge from anions to cations, so they compare only between sites with like neighbours, and to about 0.03 electron. A positive imbalance makes Vzz more positive, but uneven p orbitals, which aren't counted, often outweigh it.", "The remaining notes are on the crystal's structure and ground state.", "The ground state leaves out spin–orbit coupling, which is strong on Ru, and can change or remove the moments, and with them the order and any gap."]}, "run_times": {"this_property": ["r²SCAN single point with electric field gradients, 2 runs (28 atoms, spin-polarised): 2.2 min (108 k-points) and 3.9 min (192 k-points) on 16 vCPUs (AMD EPYC).", "r²SCAN single point (28 atoms, 162 k-points, spin-polarised): 3.1 min on 16 vCPUs (AMD EPYC).", "Together these used 2.4 vCPU-hours."]}}